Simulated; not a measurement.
{"formula": "K4OBr2", "space_group": "I4/mmm", "property": "surface energy and band edges", "of": {"face": "(0 0 1)", "termination": "K, with Br at 0.18 Å beneath it as cut"}, "method": {"name": "r²SCAN+rVV10 on a slab, with HSE06 for the band edges that are marked so", "program": "dft", "known_error": "In our tests on ten faces, ionisation energies were on average 0.4 eV off in HSE06 and 0.8 in r²SCAN, and up to 1.1 and 1.7 too low (MgO), and seven faces' affinities 0.3 and 0.4 eV off on average, and up to 0.9 and 1.2; the surface energy is untested."}, "notes": ["The cut breaks 7.7 K–Br (3.29 Å) bonds per nm², for the two new faces together.", "The slab is bare and stoichiometric. A learned potential (PET-OMat) chose its cut and starting positions, from which r²SCAN+rVV10 relaxed it, with its middle held. A reconstruction may have been missed.", "The remaining notes are on the crystal's structure and ground state.", "The gap in r²SCAN+rVV10 is typically 20 to 30% too narrow, by our tests."], "structure": {"cell": {"a": 5.092, "c": 16.386}, "sites": [["K", "4c", 0, 0.5, 0], ["K", "4e", 0, 0, 0.1551], ["O", "2a", 0, 0, 0], ["Br", "4e", 0, 0, 0.356]], "relaxed_in": "r²SCAN+rVV10", "starting_structure": "a measured one from the Crystallography Open Database", "slab": {"atoms": 21, "thickness_A": 24.6, "surface_cell": {"a": 5.09, "b": 5.09, "gamma": 90.0}}}, "values": {"surface_energy_J_per_m2": 0.17, "ionisation_energy_eV": 2.58, "electron_affinity_eV": 1.27, "ionisation_energy_hse06_eV": 3.28, "electron_affinity_hse06_eV": 1.08, "gap_at_face_eV": 1.31, "tensile_surface_stress_averaged_over_directions_N_per_m": 0.1, "outer_atoms_move_out_from_slab_middle_A": {"K": -0.04}}, "ground_state": {"method": "r²SCAN+rVV10", "program": "dft", "energy_above_hull_meV_per_atom": 2, "magnetic_order": "none"}, "run_times": {"this_property": ["The learned potential PET-OMat, first guess at the structure, which DFT may not use (7 atoms): 9 s on 4 vCPUs (AMD EPYC).", "The learned potential PET-OMat, screening and relaxations of candidate slabs, 3 runs (at most 128 atoms): from 48 s (1 face) to 5.6 min (14 faces) on 16 vCPUs (AMD EPYC), summing to 7.4 min.", "r²SCAN+rVV10 relaxation in a fixed cell, 6 runs (cell with vacuum): from 7 s (14 atoms, 16 k-points, 3 steps) to 38 s (42 atoms, 4 k-points, 5 steps) on 16 vCPUs, summing to 2.4 min.", "r²SCAN+rVV10 single point, 7 runs: from 7 s (7 atoms, 63 k-points) to 29 s (28 atoms, 4 k-points, cell with vacuum) on 4 vCPUs, summing to 1.7 min.", "r²SCAN+rVV10 single point, 5 runs (cell with vacuum): from 12 s (42 atoms, 4 k-points) to 38 s (70 atoms, 6 k-points) on 16 vCPUs (AMD EPYC), summing to 1.9 min.", "r²SCAN+rVV10 single point with band energies, 3 runs (cell with vacuum): from 13 s (21 atoms, 16 k-points, bands at 17 k-points) to 86 s (70 atoms, 6 k-points, bands at 17 k-points) on 16 vCPUs (AMD EPYC), summing to 2.1 min.", "r²SCAN+rVV10 single point with band energies, 2 runs (7 atoms, bands at 1 k-point): 7 s (64 k-points) and 7 s (32 k-points) on 4 vCPUs (AMD EPYC).", "HSE06 single point, 4 runs: from 7 s (7 atoms, 64 k-points) to 96 s (42 atoms, 4 k-points, cell with vacuum) on 16 vCPUs, summing to 2.5 min.", "Together these used 4.5 vCPU-hours.", "These runs were for 3 cuts of its faces together."]}}